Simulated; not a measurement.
{"film": "amorphous InGaZnO₄ of low density (4.75 g/cm³)", "defect": "one added H", "method": "Plane-wave PAW DFT in VASP 6.6.1, with the potentials In_d, Ga_d_GW, Zn, O and H, at 450 eV, in a periodic amorphous cell of about 72 metal atoms, made self-consistent at the one k-point (¼, ¼, ¼). Each run begins with a rough one in PBEsol, which in a charged cell gives a BRMIX warning, as it starts from neutral atoms. Every run is a single point at a structure that r²SCAN relaxed in our DFT code, in a cell that a learned potential had quenched. A defect's structure is a minimum from a search about one site. It needn't be the lowest there, nor its charge the stable one. The cell has one defect for about 100 O, and a uniform background cancels any charge. Its O are matched to the perfect film's by the least movement, which also names any vacant site, and a distance from the defect is from the nearest of that site and its H. r²SCAN and LAK are meta-GGAs, and HSE06 is a screened hybrid. A shift is a core electron's binding energy, as XPS sees it, less its element's mean in the perfect cell. An initial-state shift has no hole, and is that of the depth of r²SCAN's 1s level, for the metals too. A shift with the hole comes from the cost in total energy of taking an electron from one atom's O 1s, In 3d, Ga 2p or Zn 2p shell and out of the cell, while the valence electrons relax, without spin, and the atoms and the other core electrons are held. That cost less the 1s level's depth is set against its mean over eight O, or two atoms of that metal, drawn at random from the perfect cell, and the difference is added to the initial-state shift. A defect's cell is aligned with the perfect one on the levels of the half of the atoms that lie furthest from the defect. The atoms described are any hydroxyl's O, the nearest metal to any H on metal and, where electrons are trapped, the nearby metal or pair of metals whose spheres gain most s electrons in r²SCAN. Beside an H, those must also match the metals that hold the electrons in our DFT code. If that leaves no O or no metal, the most changed one is added, which is that within 4 Å whose 1s level the defect moves most, up or down. In, Ga and Zn count as bonded to O within 2.65, 2.35 and 2.5 Å, and to H within 2.45, 2.2 and 2.25, and H to O within 1.3.", "film's_making": "The film is modelled by 8 cubic, periodic and stoichiometric cells of 168 atoms, with no surface and no hydrogen of their own. A learned potential cooled each from a melt, at 10 K/ps from 1,900 to 700 K, in a swollen box that it then released, which left it less dense, with wider voids. r²SCAN relaxed the cells to zero pressure, though a cube keeps a shear stress of about 1 GPa, and aged them: it put a vacancy (neutral, and +2) or a proton at each O, or a hydride beside each metal atom, relaxed, undid that and relaxed again, and kept any form that was over 0.04 eV lower with no O–O or metal–metal bond. A wider search can still find lower ones. A sputtered or ALD film isn't made so, and its structure may differ.", "known_errors": "An initial-state shift can have the wrong sign beside a defect: in our first 450 or so defects, r²SCAN's hole added 0.4 to 1.0 eV at a hydroxyl, and took 0.3 to 1.0 eV from a metal with trapped electrons, 0.2 ± 0.1 from a hydride's metal and 0.1 ± 0.2 from an O beside a vacancy. Beside a charged defect that was alone, with no free carriers, the shifts would be roughly 0.2 eV higher for each positive charge and lower for each negative one, which can be 100% of them, and that isn't added. The few drawn atoms leave the zero of the shifts with a hole unsure by about 0.04 eV, or 8% of a shift of 0.5 eV. In five defects' cells, a cutoff of 600 eV or four k-points moved r²SCAN's shifts by at most 0.01 eV, or 2% of their mean size. Between gases, such shifts were within about 5% of those of PySCF with all electrons, though each metal had only two or three gases. No larger cell was tried, and no second code has repeated a film.", "lab_check": "Against hydroxyls' measured O 1s shifts in eight crystalline hydroxides and oxyhydroxides, r²SCAN's were 14% (0.16 eV) off on average, mostly too small, which passes our bar of 25%. LAK's and HSE06's were 12% off. In amorphous InGaZnO₄, ZnGa₂O₄ and ZnAl₂O₄, seven separations of O 1s from a metal's line, less the same in that metal's own oxide, were 92% (0.23 eV) off in r²SCAN, which misses that bar, though the sources themselves scatter by 0.1 to 0.3 eV. The shifts of metal–metal bonds in GaSe and InSe had the right sign and were 33% too small, but are too few for a test. No shift at a vacancy or a hydride was checked.", "series": "XPS shifts: added H atoms in amorphous InGaZnO₄ of low density (4.75 g/cm³)", "cell": {"name": "cell 4, site 97", "atoms_with_no_defect": "In24 Ga24 Zn24 O96", "side_Å": 13.71, "film's_density_g/cm³": 4.75}, "charge": "−1", "hydrogen_is": "H on metal", "atoms_within_4_Å_of_the_defect_or_described_below,_by_their_numbers_in_this_cell,_xyz_in_Å": "H 168: 0.00 0.00 0.00; In 18: 0.88 -0.26 1.48; O 130: -0.83 -0.95 -2.53; O 97: -1.08 -1.10 2.41; O 116: 2.73 0.70 0.99; In 13: -2.44 -1.50 0.88; O 74: -1.25 -2.93 -0.20; O 94: -3.20 -0.21 -0.43; Ga 31: -0.43 -2.63 -1.84; O 143: 2.38 -0.40 -2.20; O 128: 1.73 -2.26 1.63; In 14: 0.79 0.33 -3.22; Zn 63: -2.77 -0.36 -2.25; O 89: 1.01 0.69 3.37; O 133: 1.30 -3.14 -1.50; O 151: -0.37 2.07 -3.06; In 10: 3.73 0.00 -0.64; Ga 44: 2.28 -3.07 0.11", "about_this_form": ["This form came from a search for H on metal, which usually isn't the lowest at this charge: in r²SCAN a hydroxyl beside a metal–metal bond is often lower."], "atoms": [{"line": "O 1s of atom 116", "is": "the most changed O within 4 Å", "neighbours_(and_how_many_O_each_metal_has)": "In at 2.04 Å (5 O), In at 2.06 Å (4 O), In at 2.14 Å (4 O)", "from_the_defect_Å": 2.99, "in_the_perfect_film": "In at 2.02 Å (4 O), In at 2.07 Å (5 O), In at 2.12 Å (4 O)", "moved_from_there_Å": 0.21, "initial-state_shift_in_r²SCAN_eV": -0.5, "of_which_the_change_from_the_perfect_film_eV": -0.73, "shift_with_the_hole_eV": {"r²SCAN": -0.62, "LAK": -0.61, "HSE06": -0.64}}, {"line": "In 3d of atom 18", "is": "the nearest metal to an H on metal", "neighbours": "O at 2.13, 2.14, 2.17 and 2.33 Å; H at 1.74 Å; nearest metal Zn at 2.87 Å", "from_the_defect_Å": 1.74, "in_the_perfect_film": "O at 2.02, 2.07, 2.08 and 2.10 Å; nearest metal Zn at 2.78 Å", "moved_from_there_Å": 0.34, "initial-state_shift_in_r²SCAN_eV": -0.26, "of_which_the_change_from_the_perfect_film_eV": -0.58, "shift_with_the_hole_eV": {"r²SCAN": -0.36, "LAK": -0.36, "HSE06": -0.42}}], "other_atoms_within_4_Å": {"columns": "the atom (and its neighbours), its distance from the defect in Å, its initial-state shift in r²SCAN, and the change in that from the perfect film, in eV", "rows": ["O 130 (InGaZn) 2.83 0.11 -0.04", "O 97 (In2Zn2, was In2Zn) 2.86 -0.46 -0.45", "In 13 (5 O) 2.99 -0.07 -0.16", "O 74 (In2Ga) 3.19 0.32 -0.14", "O 94 (InZn2) 3.23 -0.45 0.00", "Ga 31 (4 O) 3.24 0.31 -0.07", "O 143 (In2Zn) 3.27 -0.35 -0.06", "O 128 (InGaZn) 3.28 0.00 -0.39", "In 14 (5 O) 3.33 -0.03 0.06", "Zn 63 (4 O) 3.59 -0.28 0.00", "O 89 (InGaZn) 3.59 -0.32 -0.03", "O 133 (Ga2Zn) 3.71 0.21 -0.05", "O 151 (InGa2) 3.71 0.38 0.05", "In 10 (5 O) 3.79 -0.47 -0.20", "Ga 44 (4 O) 3.82 0.10 -0.10"]}, "initial-state_shifts_in_r²SCAN_of_the_cell's_96_O": {"mean_change_from_the_perfect_film_of_the_10_within_4_Å_eV": -0.18, "greatest_eV": {"here": 0.95, "at_the_same_sites_in_the_perfect_film": 0.94}, "number_over_+0.8_eV": {"here": 1, "at_the_same_sites_in_the_perfect_film": 2}}, "rough_addition_to_the_shifts_beside_the_defect_if_it_were_alone,_with_no_background_or_free_carriers,_as_a_point_charge_in_the_film's_calculated_static_permittivity_eV": -0.3, "mean_seconds_for_one_hole_on_16_vCPUs,_with_the_last_two_starting_from_r²SCAN's_orbitals": {"the start in PBEsol": 284, "r²SCAN": 498, "LAK": 612, "HSE06": 2487}, "run_times": ["r²SCAN ground state, with core levels and field gradients, in VASP, 2 runs (168 to 169 atoms): 566 to 907 s each on 16 vCPUs (AMD EPYC, Intel Xeon).", "single points with a core hole in r²SCAN, then LAK, then HSE06, in VASP, 2 runs (169 atoms): 3,847 to 3,922 s each on 16 vCPUs (AMD EPYC).", "LAK ground state, with core levels and field gradients, in VASP (169 atoms): 1,481 s on 16 vCPUs (Intel Xeon).", "HSE06 ground state, with core levels and field gradients, in VASP (169 atoms): 2,191 s on 16 vCPUs (Intel Xeon)."]}